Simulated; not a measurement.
{"formula": "Cs4PuS4", "space_group": "I-42m", "property": "band gap", "method": {"name": "HSE06, without phonons or spin–orbit coupling", "program": "dft", "known_error": "We have no test on such magnets, and in our tests on four magnetic dioxides of actinides HSE06 missed the measured gap by 0.3 eV on average."}, "notes": ["Whether the gap is direct is judged in the zone of the magnetic cell, which is twice as large as the crystal's primitive cell and folds its bands.", "Spin–orbit coupling, which is left out, splits a partly filled f shell, and may change this gap markedly.", "The remaining notes are on the crystal's structure and ground state.", "A partly filled 5f shell has several states in r²SCAN, and a calculation can end in one that is up to 0.1 eV per atom above the lowest, with another gap and another ranking of the magnetic orders.", "r²SCAN puts the filled 5f levels of plutonium too high and the empty ones too low, so the real gap may be much wider than r²SCAN's.", "r²SCAN+rVV10 can choose the wrong magnetic order, or give one to a crystal that really has none."], "caution": "The crystal's structure or ground state is in some doubt; see the notes after the results.", "values": {"band_gap_eV": 2.36, "gap_type": "indirect, but nearly direct", "least_direct_gap_eV": 2.38, "band_gap_with_spin_orbit_eV": null}, "structure": {"cell": {"a": 7.091, "c": 14.06}, "sites": [["Cs", "8i", 0.1948, 0.1948, 0.3554], ["Pu", "2a", 0, 0, 0], ["S", "8i", 0.2047, 0.2047, 0.1074]], "relaxed_in": "r²SCAN+rVV10", "starting_structure": "a calculated one from the Alexandria database"}, "ground_state": {"method": "r²SCAN+rVV10", "program": "dft", "energy_above_hull_meV_per_atom": 65, "band_gap_eV": 1.49, "band_gap_with_spin_orbit_eV": 1.29, "magnetic_order": "antiferromagnetic", "kind_of_order_is_decided_in_this_method": false}, "notes_on_the_results": {"notes": ["HSE06 with spin–orbit coupling isn't set up here for magnets. The change that the coupling makes in r²SCAN+rVV10 would leave a gap of 2.17 eV, but what it does to this partly filled shell there needn't hold in HSE06.", "The remaining notes are on the crystal's structure and ground state.", "The ground state's moments on plutonium are the spins alone, without the orbital moments that spin–orbit coupling brings. The real moments on plutonium, and their order, may be quite different, or they may vanish.", "The magnetic order is undecided, since the orders that were compared may have ended in different structures or states."]}, "run_times": {"this_property": ["HSE06 single point with band energies, 2 runs (18 atoms, 15 k-points, bands at 7 k-points, spin-polarised): 11 to 17 min each on 32 vCPUs (Intel Xeon).", "PBEsol+U single point, 2 runs (18 atoms, 4 k-points, spin-polarised): 19 s to 7.0 min each on 4 vCPUs (Intel Xeon).", "PBEsol+U search for the lowest filling of the orbitals (18 atoms, 4 k-points, spin-polarised, light settings): 4.0 min on 4 vCPUs (Intel Xeon).", "Together these used 16 vCPU-hours."]}}